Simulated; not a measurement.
{"formula": "C22H14Cl2O", "space_group": "Pc", "property": "refractive index and optical absorption", "method": {"name": "r²SCAN+rVV10 by independent particles, moved to HSE06's gap, without excitons, local fields, phonons or spin–orbit coupling", "program": "dft", "known_error": "In our tests on three crystals of molecules or rare-gas atoms the refractive index was 6 to 9% too high, partly because their relaxed cells are denser than the measured ones."}, "notes": ["Local fields, which are strong in a molecule or a molecular ion, would lower the index most along its bonds, and can halve the birefringence, though they hardly changed a carbonate's.", "The onsets rest on HSE06's gap, which is too narrow in such crystals, and leave out excitons, which lower a real edge and so take back much of that error, or reverse it. In our two tests, that gap lay 0.3 and 0.4 eV above the measured edge of absorption.", "Coordinates of k are in the reciprocal axes of the conventional cell.", "The remaining notes are on the crystal's structure and ground state.", "In a crystal of molecules, the gap in r²SCAN+rVV10 was typically 35 to 45% narrower than by G₀W₀ in our tests."], "caution": "The crystal's structure or ground state is in some doubt; see the notes after the results.", "values": {"refractive_index_at_long_wavelengths": 1.92, "electronic_permittivity": 3.69, "refractive_index_at_589_nm": 2.04, "refractive_index_at_589_nm_by_polarisation": {"at 14° from a": 1.82, "along b": 2.14, "at 19° from c": 2.14}, "birefringence_at_long_wavelengths": 0.256, "birefringence_at_589_nm": 0.325, "abbe_number": 8.4, "onset_of_direct_absorption_at_1_per_μm_eV": 3.06, "onset_above_band_gap_eV": 0.41, "onset_of_direct_absorption_at_10_per_μm_eV": 3.32, "direct_absorption_at_589_nm_per_μm": 0, "efficiency_of_an_ideal_solar_cell_0.5_μm_thick_by_direct_absorption_percent": 3.2}, "structure": {"cell": {"a": 4.356, "b": 19.764, "c": 9.557, "beta": 95.37}, "sites": [["C", "2a", 0, 0.0376, 0], ["C", "2a", 0.1002, 0.1564, 0.0362], ["C", "2a", 0.1057, 0.2396, 0.6085], ["C", "2a", 0.1317, 0.2915, 0.5081], ["C", "2a", 0.1719, 0.3471, 0.1606], ["C", "2a", 0.1347, 0.0409, 0.8737], ["C", "2a", 0.2277, 0.1608, 0.9073], ["C", "2a", 0.2478, 0.1017, 0.8275], ["C", "2a", 0.3049, 0.2565, 0.7367], ["C", "2a", 0.3476, 0.3422, 0.5689], ["C", "2a", 0.3457, 0.2257, 0.8636], ["C", "2a", 0.4564, 0.4024, 0.5162], ["C", "2a", 0.452, 0.321, 0.7061], ["C", "2a", 0.667, 0.4411, 0.6002], ["C", "2a", 0.6668, 0.3585, 0.7896], ["C", "2a", 0.7692, 0.4184, 0.7342], ["C", "2a", 0.7452, 0.1833, 0.4462], ["C", "2a", 0.7738, 0.2327, 0.3449], ["C", "2a", 0.9041, 0.186, 0.5787], ["C", "2a", 0.9634, 0.2884, 0.3764], ["C", "2a", 0.9694, 0.3452, 0.2749], ["C", "2a", 0.983, 0.0957, 0.0812], ["H", "2a", 0.0854, 0.2016, 0.0998], ["H", "2a", 0.2438, 0.3954, 0.1201], ["H", "2a", 0.1518, -0.0042, 0.8103], ["H", "2a", 0.3237, 0.3046, 0.1474], ["H", "2a", 0.3828, 0.4196, 0.4108], ["H", "2a", 0.3562, 0.1037, 0.7299], ["H", "2a", 0.4824, 0.2535, 0.9459], ["H", "2a", 0.6454, 0.2282, 0.2427], ["H", "2a", 0.7546, 0.4881, 0.5615], ["H", "2a", 0.7516, 0.3429, 0.8947], ["H", "2a", 0.8768, 0.0939, 0.1793], ["H", "2a", 0.8717, 0.1467, 0.6544], ["H", "2a", 0.8982, 0.394, 0.3142], ["H", "2a", 0.9082, 0.0099, 0.5345], ["O", "2a", 0.8496, 0.3322, 0.1328], ["Cl", "2a", 0.5046, 0.1145, 0.4054], ["Cl", "2a", 1.036, 0.4673, 0.8366]], "relaxed_in": "r²SCAN+rVV10", "starting_structure": "a measured one from the Crystallography Open Database"}, "ground_state": {"method": "r²SCAN+rVV10", "program": "dft", "energy_above_hull_meV_per_atom": 233, "magnetic_order": "none"}, "notes_on_the_results": {"notes": ["Every transition is moved up by 0.66 eV, which makes the least direct gap 3.05 eV, as in HSE06. The band gap in HSE06 is 2.65 eV, and without phonons nothing is absorbed between the two.", "The transition across r²SCAN+rVV10's least direct gap, at the zone-boundary point k = (0.5, 0.5, 0), is weak: its Kane energy 2|p|²/m is 0.27 eV, as a mean over polarisations. That is summed over the 2 transitions within about 0.03 eV of the lowest. The first transition at that point whose mean Kane energy is 1 eV or more lies 0.48 eV higher.", "Some polarisation reaches 1 per μm at 3.05 eV, and at 3.24 eV all of them do, a spread of 0.19 eV. The first polarisation lies along b and the last at 27° from a, 90° apart.", "Up to 10 eV, the mean ε₂, smoothed by 0.1 eV, has 5 peaks, of which the lowest in energy and the most prominent are 5.2 at 3.5 eV, 3.3 at 4.4 eV, 2.5 at 5.9 eV and 2.7 at 6.3 eV.", "Sunlight (AM1.5G) offers 4.5 mA/cm² above the band gap of 2.65 eV, of which a film 500 nm thick on a mirror, with no reflection at its front, absorbs 1.5 by direct transitions. With only the radiative loss of a perfect absorber with that gap, a film's efficiency would be 3.2%. With so indirect a gap a real film also absorbs with a phonon's help, as silicon does, and could be far more efficient.", "The remaining notes are on the crystal's structure and ground state.", "The crystal's relaxation moved far from the starting structure.", "Its volume ends 5% smaller than in the measured structure from which it began. The calculation leaves out thermal and zero-point expansion."]}, "run_times": {"this_property": ["HSE06 single point with band energies (78 atoms, 10 k-points, bands at 6 k-points): 31 s on 32 vCPUs (AMD EPYC).", "r²SCAN+rVV10 single point with independent-particle optics (78 atoms, 20 k-points, 10-point k-mesh for the optics, 316 bands, k·p interpolation between the k-points): 37 s on 16 vCPUs (AMD EPYC).", "r²SCAN+rVV10 single point with independent-particle optics (78 atoms, 20 k-points, 1 k-point for the optics, 102 empty bands): 89 s on 16 vCPUs (Intel Xeon).", "Together these used 50 vCPU-minutes."]}}